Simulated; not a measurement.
{"formula": "AgRuO4", "space_group": "P-1", "property": "Mössbauer parameters", "of": {"nucleus": "99Ru"}, "method": {"name": "r²SCAN", "program": "dft", "known_error": "In our tests its isomer shifts missed 11 measured ones by 0.06 mm/s on average, of a range of 1.9."}, "notes": ["The parameters are for atoms at rest. Velocities are for the γ ray of 89.4 keV. The coupling is eQVzz, for the excited level's tabulated quadrupole moment Q of +231 mb (Stone, IAEA, INDC(NDS)-0833, 2021).", "The hyperfine field rests on the calculated magnetic order, leaves out its orbital and dipolar parts, which can be as large, and isn't given as a value. In our tests on two oxides, with parallel spins, it was 0.9 and 2.9 times the measured one.", "The isomer shift is against Ru metal, from the density at the nucleus by a straight line that is fitted to the measured shifts of 11 sites. Four of those are complex ions, which we calculated in salts of our own choice. We haven't compared this nucleus's calculated couplings with measured ones.", "The gradients are those of the magnetic state, whose order, uneven filling of the orbitals or slight distortion can give a site a gradient or an asymmetry that the structure's symmetry forbids.", "The gradient at Ru depends on how its open d shell is filled, which spin–orbit coupling, left out here, can change. In our tests on four salts of Fe with nearly degenerate d orbitals, the splittings were mostly 1.6 to 3 times too large.", "The remaining notes are on the crystal's structure and ground state.", "r²SCAN can choose the wrong magnetic order, or give one to a crystal that really has none."], "caution": "The crystal's structure or ground state is in some doubt; see the notes after the results.", "values": {"sites": {"Ru": {"isomer_shift_mm_per_s": 0.13, "quadrupole_coupling_mm_per_s": 0.65, "Vzz_1e21_V_per_m2": 8.41, "asymmetry": 0.64, "Vzz_axis": "towards a neighbouring O", "contact_hyperfine_field_T": null}}}, "structure": {"cell": {"a": 4.906, "b": 5.379, "c": 6.427, "alpha": 68.25, "beta": 74.35, "gamma": 88.49}, "sites": [["Ag", "2i", 0.146, 0.3538, 0.296], ["Ru", "2i", 0.2961, 0.0986, 0.832], ["O", "2i", -0.0021, 0.1627, 0.0928], ["O", "2i", 0.1991, 0.3788, 0.6229], ["O", "2i", 0.4252, 0.7666, 0.0898], ["O", "2i", 0.4381, -0.0006, 0.4131]], "relaxed_in": "r²SCAN", "starting_structure": "a calculated one from the Alexandria database"}, "ground_state": {"method": "r²SCAN", "program": "dft", "energy_above_hull_meV_per_atom": 49, "magnetic_order": "antiferromagnetic"}, "notes_on_the_results": {"notes": ["At Ru the calculation gives a contact hyperfine field of size 24.0 T.", "By Löwdin's projections, Ru's d orbitals hold 6.03 electrons, and dxy + dx²−y² − (dxz + dyz)/2 − dz² is +0.12, with z along the axis of Vzz. These counts move charge from anions to cations, so they compare only between sites with like neighbours, and to about 0.03 electron. A positive imbalance makes Vzz more positive, but uneven p orbitals, which aren't counted, often outweigh it.", "The remaining notes are on the crystal's structure and ground state.", "Another structure of this formula, one from the Materials Project in space group I4_1/a, lies 32 meV per atom below the crystal.", "Without a U, the gap in r²SCAN of a compound with moments on an open d shell can be several times too narrow.", "The ground state leaves out spin–orbit coupling, which is strong on Ru, and can change or remove the moments, and with them the order and any gap."]}, "run_times": {"this_property": ["r²SCAN single point with electric field gradients (12 atoms, 280 k-points, spin-polarised): 70 s on 16 vCPUs (Intel Xeon).", "r²SCAN single point (12 atoms, 280 k-points, spin-polarised): 1.8 min on 16 vCPUs (Intel Xeon).", "Together these used 48 vCPU-minutes."]}}